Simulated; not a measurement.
{"material": "amorphous In₅₉Zn₄₁ oxide", "nominal_atomic_percent": {"In": 25.71, "O": 56.43, "Zn": 17.86}, "how_its_cells_were_made": "The learned potential PET-MAD-S 1.6 cooled 6 melts of about 101 atoms (starting temperature 2900 to 3500 K) at 64 to 200 K/ps, with its pressure corrected to DFT's, to 45% of their starting temperature, and then to 300 K in a few ps. VASP, in r²SCAN+rVV10 without spin, then relaxed each glass's atoms and volume at 0 K. Springs kept the hot anions from pairing. So fast a quench leaves more disorder than a real glass has, and the composition may really crystallise or unmix.", "cells": 6, "density": {"method": "The volume that VASP's r²SCAN+rVV10 gave after the learned potential's quench.", "known_error": "It was 4% from the measured density (root mean square) in 45 oxide glasses and dense films.", "g_per_cm3": 6.4}, "thermal_conductivity": {"method": "Calculated by the harmonic theory of Allen and Feldman, in r²SCAN+rVV10 without spin, by our plane-wave PAW DFT code. That relaxed each cell's atoms again at its volume, to 0.003 eV/Å, and found its force constants by perturbation theory, at 500 eV and Γ. They were interpolated to 4×4×4 wavevectors, with the long-ranged forces of the Born charges. A mode's diffusivity sums its couplings to the others by the heat flux, and we gave that sum's delta function a Gaussian's standard deviation of 0.92 to 0.95 meV, which is four spacings of the lower half of the modes. The modes have Bose–Einstein statistics, and the structure is frozen at every temperature. Anharmonicity, the long free paths of sound waves, any electrons' heat and a film's interfaces are left out.", "known_error": "It usually reads low, and it failed its check on films. For about 55 bulk oxide glasses at room temperature, it gave a median 0.8 of the measured value, and 0.65 to 1.1 for eight in ten. About a quarter of those were measured as diffusivities, which we multiplied by our own heat capacities. For 19 oxide and nitride films the median was 0.8 too, but that range was 0.5 to 1.6, and it predicted the changes between one laboratory's films no better than assuming none. In–Zn and In–Ga–Zn oxides read 0.45 to 0.75, and no oxide of Hf or Zr could be checked. Other temperatures are nearly unchecked, and the cold values can be much lower still, as Si₃N₄'s was at 100 K.", "numerical_tests": "In tests on three to fourteen oxide cells each, other k-points, a higher cutoff or HSE06 moved the value at 300 K by under 2%. Twice the atoms moved Al₂O₃'s by 2%, and SiO₂'s by −1 ± 8%. VASP's force constants, with our own sum, agreed within 3% in two cells.", "at_300_k_w_per_m_k": 0.781, "its_standard_error_over_the_cells": 0.004, "by_cell_at_300_k_w_per_m_k": {"1": 0.785, "2": 0.778, "3": 0.799, "4": 0.774, "5": 0.772, "6": 0.78}, "thermal_diffusivity_at_300_k_mm2_per_s": 0.306, "by_temperature_w_per_m_k": {"100 K": 0.458, "150 K": 0.591, "200 K": 0.681, "250 K": 0.741, "300 K": 0.781, "400 K": 0.83, "500 K": 0.855, "600 K": 0.87}}, "minimum_thermal_conductivity": {"method": "Cahill and Pohl's formula, for comparison, with the speeds of sound from Voigt's averages of VASP's r²SCAN+rVV10 elastic constants. For those a learned potential proposed how the ions follow a strain.", "known_error": "For about 75 oxides and nitrides, the value at 300 K was a median 1.0 times the measured one, and 0.7 to 1.6 for eight in ten. Such cells' Young's moduli average about a fifth under the measured ones, so the speeds are probably a tenth low.", "longitudinal_and_transverse_speeds_km_per_s": [4.88, 2.4], "at_300_k_w_per_m_k": 0.88, "at_high_temperature_w_per_m_k": 0.97}, "thermodynamics": {"method": "Our harmonic sums over the same r²SCAN+rVV10 modes of our DFT code, at constant volume.", "known_error": "They weren't checked against measurements. They leave out anharmonicity, expansion, the glass transition and the configurational entropy.", "heat_capacity_j_per_g_k": {"100 K": 0.188, "150 K": 0.268, "200 K": 0.327, "250 K": 0.37, "300 K": 0.399, "400 K": 0.436, "500 K": 0.455, "600 K": 0.467}, "vibrational_entropy_at_300_k_j_per_k_and_mole_of_atoms": 23.2, "zero_point_energy_mev_per_atom": 58.3}, "vibrations": {"method": "Our sums over the same harmonic r²SCAN+rVV10 modes and Allen–Feldman diffusivities of our DFT code, with the cells pooled. A participation ratio is 1 where all atoms share a mode's energy equally.", "known_error": "They weren't checked against measurements. In four cells of various glasses, VASP's wavenumbers agreed within about 5 cm⁻¹ (root mean square). So small a cell describes the lowest band poorly, and overstates a localised mode's participation ratio.", "columns": ["per cent of the modes", "their mean diffusivity in mm²/s", "per cent of the conductivity at 300 K", "their mean participation ratio at Γ", "per cent of the infrared intensity at Γ, by the Born charges of every cell"], "by_wavenumber_per_cm": {"0 to 50": [2.2, 0.763, 6.7, 0.18, 0.3], "50 to 100": [10.8, 0.446, 19.4, 0.3, 1.4], "100 to 150": [13.4, 0.393, 20.8, 0.33, 2.1], "150 to 200": [10.0, 0.369, 14.2, 0.36, 3.6], "200 to 250": [8.7, 0.254, 8.1, 0.37, 5.0], "250 to 300": [6.5, 0.162, 3.7, 0.28, 8.6], "300 to 350": [6.5, 0.191, 4.1, 0.24, 14.6], "350 to 400": [6.7, 0.239, 5.0, 0.26, 19.7], "400 to 450": [7.2, 0.264, 5.5, 0.28, 16.8], "450 to 500": [7.1, 0.25, 4.8, 0.27, 12.0], "500 to 550": [6.7, 0.219, 3.6, 0.25, 6.7], "550 to 600": [6.2, 0.181, 2.5, 0.21, 4.5], "600 to 650": [5.2, 0.123, 1.3, 0.13, 2.7], "650 to 700": [2.5, 0.052, 0.2, 0.06, 1.6], "700 to 750": [0.4, 0.009, 0.0, 0.02, 0.3]}}, "dielectric_response": {"method": "Perturbation theory in r²SCAN+rVV10 by our DFT code, on a shifted 2×2×2 mesh, with the ions' part from the harmonic modes at Γ. One soft mode can dominate that part in a cell, so these are medians over every cell.", "known_error": "These weren't themselves checked against measurements. In 356 oxide cells both constants were a median 2% above those of a method in VASP, whose static constant erred by about 25% against measured oxides. That one was 1.6 to 1.8 times too high for five of nine films with much La or Zr, and only 0.4 to 0.6 of the four highest measured constants, those of Nb₂O₅, SrTa₂O₆, LaLuO₃ and a bismuth borate.", "electronic_dielectric_constant": 4.54, "static_dielectric_constant": 15.7, "mean_born_charges_e": {"In": 3.21, "O": -2.13, "Zn": 2.12}}, "notes_on_the_results": {"remarks": ["1 of the 6 melts showed Bragg peaks at first, and ended amorphous only when cooled again, faster."]}, "run_times": ["r²SCAN+rVV10 relaxation, perturbation theory with a field and Allen–Feldman sums in our DFT code, 6 runs (101 atoms): 650 to 1,021 s each on 16 vCPUs (AMD EPYC, Intel Xeon)."]}